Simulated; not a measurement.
{"formula": "CuAu2F6", "space_group": "C2/c", "property": "effective masses", "method": {"name": "r²SCAN without spin–orbit coupling or phonons, as the bare bands' conductivity masses, averaged over each edge's carriers at 300 K", "program": "The DFT code and BoltzTraP2 26.3.1"}, "notes": ["A carrier's mass is the harmonic mean over directions.", "The distance to the next band is the least at one k-point, among the states within 0.1 eV of the edge.", "Spin–orbit coupling on its heavy atoms can change the masses markedly.", "The moments are held in their order, which a real crystal may have lost at 300 K. Another order, even of nearly the same energy, can halve or double a heavy mass.", "Coordinates of k are in the reciprocal axes of the conventional cell.", "The remaining notes are on the crystal's structure and ground state.", "r²SCAN can choose the wrong magnetic order, or give one to a crystal that really has none."], "caution": "Some of these results are doubtful; see the notes after them.", "values": {"electron_mass_mₑ": 5.4, "electron_masses_by_direction_mₑ": {"at 8° from a": 2.3, "along b": 17, "at 8° from the normal to the ab plane": 18}, "electron_density_of_states_mass_mₑ": 10, "effective_density_of_conduction_states_at_300_K_per_cm3": 8e+20, "conduction_bottom_at": "near k = (0.39, 0, 0.15)", "distance_to_the_next_conduction_band_of_its_spin_eV": 0.14, "hole_mass_mₑ": 10, "hole_masses_by_direction_mₑ": {"at 13° from [10−1]": 6.1, "at 20° from [101]": 14, "along b": 16}, "hole_density_of_states_mass_mₑ": 13, "effective_density_of_valence_states_at_300_K_per_cm3": 1.1e+21, "valence_top_at": "zone-boundary point k = (0.5, 0.5, −0.5)", "distance_to_the_next_valence_band_of_its_spin_eV": 0.04}, "structure": {"cell": {"a": 9.628, "b": 10.888, "c": 5.513, "beta": 114.1}, "sites": [["Cu", "4e", 0, 0.071, 0.25], ["Au", "8f", 0.1371, 0.3906, 0.2782], ["F", "8f", 0.1144, 0.0705, 0.6222], ["F", "8f", 0.1356, 0.2118, 0.2289], ["F", "8f", 0.1469, 0.4335, 0.8212]], "relaxed_in": "r²SCAN", "starting_structure": "a calculated one from the Alexandria database"}, "ground_state": {"method": "r²SCAN", "program": "dft", "energy_above_hull_meV_per_atom": 76, "magnetic_order": "antiferromagnetic"}, "notes_on_the_results": {"notes": ["HSE06 puts the conduction bottom at Γ, so the electrons' masses may differ from these.", "HSE06 puts the valence top at zone-boundary point k = (1, 0, −0.5), so the holes' masses may differ from these.", "The gap of these bands, 1.02 eV, is well under HSE06's, 2.44, but HSE06 can overstate the gaps of such compounds, so either may be the nearer.", "The remaining notes are on the crystal's structure and ground state.", "Without a U, the gap in r²SCAN of a compound with moments on an open d shell can be several times too narrow."], "on_the_method": {"known_error": "We have no test on magnets or on bands as narrow as its electrons' and holes', whose masses depend strongly on the functional, and whose real carriers often hop as small polarons."}}, "run_times": {"this_property": ["r²SCAN single point with band energies, 6 runs (18 atoms, 168 k-points, spin-polarised): from 29 s (bands at 1 k-point) to 1.8 min (bands at 320 k-points) on 16 vCPUs, summing to 8.0 min.", "BoltzTraP2, band interpolation and Boltzmann transport (18 atoms, 16 bands, 579 irreducible k-points): 10 s on 4 vCPUs (AMD EPYC).", "Together these used 2.1 vCPU-hours."]}}